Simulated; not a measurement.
{"formula": "ErRu2Si2", "space_group": "I4/mmm", "property": "Bader charges", "method": {"name": "r²SCAN, with Bader's analysis of the density", "program": "our DFT code", "known_error": "In our tests on ten compounds of lanthanides with 4f in the core, our DFT code's charge on the lanthanide was 0.03 to 0.08 e higher than VASP's, and no other element's differed by more."}, "notes": ["A Bader charge is not an oxidation state: in a salt it's usually smaller, and in an alloy it also counts how the atoms share the space.", "Our own script averages the atoms' charges, and gives any maximum of the density on a bond between two like atoms of a non-metal or metalloid to those atoms.", "Electrons between the atoms, as in an electride, count as an atom's unless the density has a maximum there.", "The remaining notes are on the crystal's structure and ground state.", "Er is calculated as trivalent, with its 4f electrons held in the core, so their moment and levels are left out. Its PAW file is pslibrary's, regenerated with an added f projector that was set by agreement with VASP."], "structure": {"cell": {"a": 4.151, "c": 9.453}, "sites": [["Er", "2a", 0, 0, 0], ["Ru", "4d", 0, 0.5, 0.25], ["Si", "4e", 0, 0, 0.3683]], "relaxed_in": "r²SCAN", "starting_structure": "a calculated one from the Materials Project"}, "values": {"mean_charges_e": {"Er": 1.74, "Ru": -1.16, "Si": 0.29}, "mean_basin_volumes_Å3": {"Er": 15.2, "Ru": 19.4, "Si": 13.8}}, "ground_state": {"method": "r²SCAN", "program": "our DFT code", "energy_above_hull_meV_per_atom": 0, "magnetic_order_without_4f_moments": "none"}, "run_times": {"this_property": ["Our DFT code, r²SCAN single point with Bader charges (5 atoms, 1,152 k-points): 16 s on 4 vCPUs (AMD EPYC)."]}}